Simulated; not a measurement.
{"film": "amorphous In–Ga–Zn oxide (In:Ga:Zn = 3:1:1)", "defect": "one H in an oxygen vacancy", "method": "Plane-wave PAW DFT in VASP 6.6.1, with the potentials In_d, Ga_d_GW, Zn, O and H, at 450 eV, in a periodic amorphous cell of about 72 metal atoms, made self-consistent at the one k-point (¼, ¼, ¼). Each run begins with a rough one in PBEsol, which in a charged cell gives a BRMIX warning, as it starts from neutral atoms. Every run is a single point at a structure that r²SCAN relaxed in our DFT code, in a cell that a learned potential had quenched. A defect's structure is a minimum from a search about one site. It needn't be the lowest there, nor its charge the stable one. The cell has one defect for about 100 O, and a uniform background cancels any charge. Its O are matched to the perfect film's by the least movement, which also names any vacant site, and a distance from the defect is from the nearest of that site and its H. r²SCAN and LAK are meta-GGAs, and HSE06 is a screened hybrid. A hyperfine coupling, as ESR or ENDOR sees it, is between the cell's one unpaired electron and a nucleus, with the atoms at rest, scalar relativity and no spin–orbit coupling. It has an isotropic (Fermi contact) part and a dipolar one, and its principal values include both. The core's polarisation is included for O, and left out for the metals. The nuclear g-factors are 5.586 for ¹H, −0.758 for ¹⁷O, 1.231 for ¹¹⁵In, 1.344 for ⁶⁹Ga and 0.350 for ⁶⁷Zn, from PySCF's table. An atom's spin is that within its own sphere, so the atoms' spins add up to less than one, and H's small sphere holds only about 37% of a neutral H atom's. The spread is the share of the atoms over which the spin lies, by the participation ratio of their spins' sizes. The pattern's standard deviation is that in field of all the ESR lines together, resolved splittings included, from the couplings of all the cell's In, Ga and H, taken as those isotopes, over all directions, at a g of 2 and in a much greater field. It isn't one line's width, and where one nucleus gives most of it, ESR may see separate lines. In, Ga and Zn count as bonded to O within 2.65, 2.35 and 2.5 Å, and to H within 2.45, 2.2 and 2.25, and H to O within 1.3.", "film's_making": "The film is modelled by 8 cubic, periodic and stoichiometric cells of 168 atoms, with no surface and no hydrogen of their own. A learned potential cooled each from a melt, at 10 K/ps from 1,900 to 700 K, at no pressure. r²SCAN relaxed the cells to zero pressure, though a cube keeps a shear stress of about 1 GPa, and aged them: it put a vacancy (neutral, and +2) or a proton at each O, or a hydride beside each metal atom, relaxed, undid that and relaxed again, and kept any form that was over 0.04 eV lower with no O–O or metal–metal bond. A wider search can still find lower ones. A sputtered or ALD film isn't made so, and its structure may differ.", "known_errors": "Such a form is almost never the stable one, and many sites have none. Of about 2,100, 99% lay over the mean of the two neighbouring charges in HSE06, and a neutral H atom by 1.7 to 3.2 eV. In eight small radicals in r²SCAN, each element's largest principal values were on average within 3% of those of PySCF with all electrons. In another, whose spin lies in a p orbital of O, r²SCAN's isotropic part there was 50% too large, and HSE06's 4%. At a Zn with spin in its d shell, the core's term that is left out can exceed the isotropic coupling. In six defects' cells in r²SCAN, four k-points moved the largest isotropic coupling by at most 3%, though in three the gap closed, so a larger cell, which wasn't tried, might not hold the electron so. LAK's and HSE06's values are at r²SCAN's structure, and would differ at their own. No second code has repeated a film.", "lab_check": "Against the largest principal values at ten nuclei, of interstitial Zn in ZnSe, H in CaF₂, muonium in MgO and the radicals ZnH, GaO and InO, HSE06's median miss was 5%, with eight within 30%, which passes our bars of 15% and three quarters. r²SCAN's was 5%, and LAK's 6%. But the only Ga and In among them, in GaO and InO, were 46 and 68% too small in HSE06, 30 and 44% in r²SCAN, and 10 and 12% in LAK. We found no measured coupling of a vacancy, or in a film.", "series": "Hyperfine couplings: single H atoms in oxygen vacancies in amorphous In–Ga–Zn oxide (In:Ga:Zn = 3:1:1)", "cell": {"name": "cell 7, site 151", "atoms_with_no_defect": "In42 Ga14 Zn14 O98", "side_Å": 12.91, "film's_density_g/cm³": 6.27}, "charge": "0", "hydrogen_is": "H on metal", "metals_about_the_vacant_site_in_the_perfect_film": "In4", "about_this_form": ["A wider search in r²SCAN has since found a lower form at this site and charge.", "In r²SCAN this form's highest filled level lies over the conduction edge or within 0.3 eV of it, so in a larger cell the band may take its electrons."], "electrons": "one more than O²⁻, OH⁻, H⁻ and H₂ need", "spin's_spread": {"r²SCAN": 0.042, "LAK": 0.037, "HSE06": 0.033}, "atom_with_the_most_spin_in_its_sphere": {"r²SCAN": "In 11", "LAK": "In 11", "HSE06": "In 11"}, "nuclei,_which_are_any_H_and_the_atoms_with_the_most_spin_or_contact_density": [{"nucleus": "¹H of atom 167", "neighbours_(and_how_many_O_each_metal_has)": "In at 1.79 Å (4 O), In at 2.29 Å (3 O); nearest O at 2.71 and 2.71 Å", "spin_in_s,_p_and_d": {"r²SCAN": "0.009 0.001 0.000", "LAK": "0.006 0.002 0.000", "HSE06": "0.006 0.002 0.000"}, "isotropic_coupling_MHz": {"r²SCAN": 34.7, "LAK": 22.8, "HSE06": 23.1}, "principal_values_MHz": {"r²SCAN": [30.0, 30.4, 43.7], "LAK": [17.6, 18.2, 32.6], "HSE06": [17.6, 18.1, 33.6]}}, {"nucleus": "¹¹⁵In of atom 11", "neighbours": "O at 2.04, 2.06 and 2.12 Å; H at 2.29 Å; nearest metal In at 3.23 Å", "from_the_defect_Å": 2.07, "in_the_perfect_film": "O at 2.02, 2.03, 2.14, 2.14 and 2.24 Å; nearest metal In at 3.20 Å", "moved_from_there_Å": 1.17, "spin_in_s,_p_and_d": {"r²SCAN": "0.132 0.090 0.003", "LAK": "0.147 0.103 -0.002", "HSE06": "0.160 0.093 0.005"}, "isotropic_coupling_MHz": {"r²SCAN": 4222, "LAK": 4629, "HSE06": 4560}, "principal_values_MHz": {"r²SCAN": [4130, 4132, 4402], "LAK": [4525, 4528, 4834], "HSE06": [4457, 4462, 4760]}}, {"nucleus": "¹⁷O of atom 156", "neighbours_(and_how_many_O_each_metal_has)": "In at 2.01 Å (5 O), In at 2.04 Å (3 O), In at 2.11 Å (6 O)", "from_the_defect_Å": 2.74, "in_the_perfect_film": "In at 2.00 Å (5 O), In at 2.02 Å (5 O), In at 2.07 Å (6 O)", "moved_from_there_Å": 0.27, "spin_in_s,_p_and_d": {"r²SCAN": "0.003 0.063 0.000", "LAK": "0.003 0.067 0.000", "HSE06": "0.004 0.066 0.000"}, "isotropic_coupling_MHz": {"r²SCAN": -25.8, "HSE06": -26.1}, "principal_values_MHz": {"r²SCAN": [-13.3, -13.7, -50.6], "LAK": [-15.9, -16.1, -52.9], "HSE06": [-12.7, -13.2, -52.5]}}, {"nucleus": "¹⁷O of atom 150", "neighbours_(and_how_many_O_each_metal_has)": "Ga at 1.89 Å (4 O), In at 2.04 Å (5 O), In at 2.06 Å (3 O)", "from_the_defect_Å": 2.52, "in_the_perfect_film": "Ga at 1.87 Å (5 O), In at 2.03 Å (5 O), In at 2.03 Å (6 O)", "moved_from_there_Å": 0.25, "spin_in_s,_p_and_d": {"r²SCAN": "0.004 0.060 0.000", "LAK": "0.004 0.063 0.000", "HSE06": "0.005 0.062 0.000"}, "isotropic_coupling_MHz": {"r²SCAN": -37.5, "LAK": -40.6, "HSE06": -40.2}, "principal_values_MHz": {"r²SCAN": [-25.3, -25.5, -61.8], "LAK": [-28.7, -28.8, -64.2], "HSE06": [-27.4, -27.7, -65.5]}}, {"nucleus": "¹¹⁵In of atom 5", "neighbours": "O at 2.06, 2.09, 2.29 and 2.30 Å; H at 1.79 Å; nearest metal Zn at 3.14 Å", "from_the_defect_Å": 1.79, "in_the_perfect_film": "O at 2.06, 2.09, 2.12, 2.23 and 2.26 Å; nearest metal Zn at 3.12 Å", "moved_from_there_Å": 0.08, "spin_in_s,_p_and_d": {"r²SCAN": "0.014 0.015 0.002", "LAK": "0.016 0.016 0.002", "HSE06": "0.019 0.015 0.002"}, "isotropic_coupling_MHz": {"r²SCAN": 454, "LAK": 456, "HSE06": 533}, "principal_values_MHz": {"r²SCAN": [438, 439, 486], "LAK": [440, 441, 488], "HSE06": [515, 516, 566]}}, {"nucleus": "¹¹⁵In of atom 26", "neighbours": "O at 2.06, 2.13, 2.16, 2.19 and 2.22 Å; nearest metal In at 3.22 Å", "from_the_defect_Å": 2.58, "in_the_perfect_film": "O at 2.05, 2.12, 2.18, 2.27, 2.33 and 2.34 Å; nearest metal In at 3.19 Å", "moved_from_there_Å": 0.23, "spin_in_s,_p_and_d": {"r²SCAN": "0.010 0.008 0.006", "LAK": "0.007 0.007 0.006", "HSE06": "0.011 0.010 0.006"}, "isotropic_coupling_MHz": {"r²SCAN": 293, "LAK": 213, "HSE06": 296}, "principal_values_MHz": {"r²SCAN": [279, 282, 319], "LAK": [198, 199, 241], "HSE06": [280, 282, 326]}}, {"nucleus": "¹¹⁵In of atom 13", "neighbours": "O at 2.08, 2.14, 2.21, 2.23, 2.26 and 2.35 Å; nearest metal Zn at 3.11 Å", "from_the_defect_Å": 5.01, "in_the_perfect_film": "O at 2.11, 2.11, 2.20, 2.21, 2.21 and 2.41 Å; nearest metal Zn at 3.09 Å", "moved_from_there_Å": 0.09, "spin_in_s,_p_and_d": {"r²SCAN": "0.005 0.002 0.000", "LAK": "0.005 0.002 0.000", "HSE06": "0.005 0.002 0.000"}, "isotropic_coupling_MHz": {"r²SCAN": 163, "LAK": 122, "HSE06": 137}, "principal_values_MHz": {"r²SCAN": [161, 161, 167], "LAK": [120, 120, 126], "HSE06": [135, 135, 142]}}], "ESR_pattern's_standard_deviation_mT": {"whole": {"r²SCAN": 437.5, "LAK": 478.2, "HSE06": 472.6}, "without_the_nucleus_that_adds_most": {"r²SCAN": 59.9, "LAK": 54.0, "HSE06": 64.8}}, "run_times": ["r²SCAN single point with spin, and hyperfine couplings, in VASP (168 atoms): 1,748 s on 16 vCPUs (Intel Xeon).", "LAK single point with spin, and hyperfine couplings, in VASP (168 atoms): 1,822 s on 16 vCPUs (AMD EPYC).", "HSE06 single point with spin, and hyperfine couplings, in VASP (168 atoms): 4,258 s on 32 vCPUs (Intel Xeon)."]}